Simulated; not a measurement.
{"formula": "PdTe2", "space_group": "Pa-3", "property": "orbital make-up of the electronic states", "method": {"name": "r²SCAN, with Löwdin's projections of the states", "program": "our DFT code", "known_error": "In our tests on 61 crystals, our DFT code and VASP agreed within 0.05 eV on a centre and 1 point on a share nine times in ten, but another choice of orbitals often changes a share by 10 to 60% of itself, and typically moves a centre by 0.1 eV, or by 0.3 for an early metal's d and 0.7 for a metal's p."}, "notes": ["Our DFT code projects the states on free atoms' orbitals, made orthogonal by Löwdin's method, and our own script averages over energy, so counts and shares are approximate.", "A shell's centre is the mean energy of the middle 80% of its filled states, over all its element's atoms, and its marks are the means around their 10% and 90% points. Its count includes its share of the bonds, so a formally empty shell has one too.", "Energies are from the Fermi level, and states are counted down to −12 eV, or −17 for Te 5s and Te 5p. A shell may have gaps between its marks, so its centre is a mean and needn't be a level. Weight in a distant band can pull a mark far out, and the centre too.", "Densities of states are of both spins, and are converged to about 5%, except beside narrow peaks and in dips. Those at the Fermi level are averaged over about 0.1 eV, so beside a steep edge they take in its tail.", "The rest of the states lies in shells that aren't named, such as most elements' outer s, or in no orbital, as between the atoms. Most metals' empty p shells aren't projected on, so their neighbours' counts and shares take in part of that weight.", "These states are calculated without spin–orbit coupling, which would split Te 5p."], "structure": {"cell": {"a": 6.667}, "sites": [["Pd", "4a", 0, 0, 0], ["Te", "8c", 0.373, 0.373, 0.373]], "relaxed_in": "r²SCAN", "starting_structure": "a calculated one from the Alexandria database"}, "values": {"filled_shells": {"Pd 4d": {"electrons_per_atom": 9.2, "centre_eV": -3.6, "lower_mark_eV": -5.3, "upper_mark_eV": -2.0}, "Te 5s": {"electrons_per_atom": 1.9, "centre_eV": -11.96, "lower_mark_eV": -13.3, "upper_mark_eV": -6.8}, "Te 5p": {"electrons_per_atom": 4.1, "centre_eV": -3.82, "lower_mark_eV": -6.1, "upper_mark_eV": -1.0}}, "states_at_the_fermi_level_per_eV_per_atom": 0.42, "mean_states_per_eV_per_atom_in_ranges_from_the_fermi_level": {"−1.5 to 0 eV": 0.44, "−0.3 to 0 eV": 0.53, "0 to 0.3 eV": 0.59, "0 to 1.5 eV": 0.73}, "shares_at_the_fermi_level_percent": {"Te 5p": 67, "Pd 4d": 25, "Te 5s": 4, "the rest": 4}, "states_at_the_fermi_level_per_eV_per_atom_of_its_element": {"Pd 4d": 0.32, "Te 5s": 0.026, "Te 5p": 0.42}}, "ground_state": {"method": "r²SCAN", "program": "our DFT code", "energy_above_hull_meV_per_atom": 43, "magnetic_order": "none"}, "notes_on_the_results": {"notes": ["Within 1.5 eV of the Fermi level the density of states, per eV and atom and averaged over about 0.1 eV, is highest (1.26) at +1.15 eV. Within 1.5 eV of the Fermi level it is lowest (0.045) at the lower end of that range.", "The remaining notes are on the crystal's structure and ground state.", "The crystal lies 43 meV per atom above another structure of this formula, a measured one (COD 2004955) in space group P-3m1."]}, "run_times": {"this_property": ["Our DFT code, r²SCAN single point with density of states (12 atoms, 6×6×6 k-mesh, 10×10×10 k-mesh for the density of states): 20 s on 16 vCPUs (Intel Xeon)."]}}